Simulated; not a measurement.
{"formula": "Rb2BaNpTe4", "space_group": "P2/m", "property": "band gap", "method": {"name": "HSE06, without phonons or spin–orbit coupling", "program": "dft", "known_error": "We have no test on such magnets, and in our tests on four magnetic dioxides of actinides HSE06 missed the measured gap by 0.3 eV on average."}, "notes": ["Whether the gap is direct is judged in the zone of the magnetic cell, which is twice as large as the crystal's primitive cell and folds its bands.", "Spin–orbit coupling, which is left out, splits a partly filled f shell, and may change this gap markedly.", "The remaining notes are on the crystal's structure and ground state.", "A partly filled 5f shell has several states in r²SCAN, and a calculation can end in one that is up to 0.1 eV per atom above the lowest, with another gap and another ranking of the magnetic orders.", "The ground state's moments on neptunium are the spins alone, without the orbital moments that spin–orbit coupling brings. The real moments on neptunium, and their order, may be quite different, or they may vanish.", "r²SCAN+rVV10 can choose the wrong magnetic order, or give one to a crystal that really has none."], "caution": "Some of these results are doubtful; see the notes after them.", "values": {"band_gap_eV": 1.02, "gap_type": "indirect", "least_direct_gap_eV": 1.3, "band_gap_with_spin_orbit_eV": null}, "structure": {"cell": {"a": 8.455, "b": 4.709, "c": 8.731, "beta": 107.49}, "sites": [["Rb", "1a", 0, 0, 0], ["Rb", "1e", 0.5, 0.5, 0], ["Ba", "1f", 0, 0.5, 0.5], ["Np", "1g", 0.5, 0, 0.5], ["Te", "2m", 0.2718, 0, 0.7113], ["Te", "2n", 0.2905, 0.5, 0.2981]], "relaxed_in": "r²SCAN+rVV10", "starting_structure": "a calculated one from the Alexandria database"}, "ground_state": {"method": "r²SCAN+rVV10", "program": "dft", "energy_above_hull_meV_per_atom": 67, "band_gap_eV": 0.46, "band_gap_with_spin_orbit_eV": 0.46, "magnetic_order": "antiferromagnetic"}, "notes_on_the_results": {"notes": ["HSE06's state is the lower of two that were found with the d or f orbitals filled differently, by 13 meV per atom.", "HSE06 with spin–orbit coupling isn't set up here for magnets. The change that the coupling makes in r²SCAN+rVV10 would leave a gap of 1.02 eV, but what it does to this partly filled shell there needn't hold in HSE06."]}, "run_times": {"this_property": ["HSE06 single point with band energies, with its SCF unconverged (16 atoms, 15 k-points, bands at 8 k-points, spin-polarised): 1.9 min on 32 vCPUs (AMD EPYC).", "HSE06 single point with band energies, 2 runs (16 atoms, 15 k-points, bands at 8 k-points, spin-polarised): 7.4 to 18 min each on 32 vCPUs (AMD EPYC).", "PBEsol+U single point, 2 runs (16 atoms, 6 k-points, spin-polarised): 26 s to 8.0 min each on 4 vCPUs (Intel Xeon).", "PBEsol+U search for the lowest filling of the orbitals (16 atoms, 6 k-points, spin-polarised, light settings): 4.0 min on 4 vCPUs (Intel Xeon).", "Together these used 15 vCPU-hours."]}}